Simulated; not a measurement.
{"formula": "LaCuAu3", "space_group": "Cmcm", "property": "Mössbauer parameters", "of": {"nucleus": "197Au"}, "method": {"name": "r²SCAN", "program": "dft", "known_error": "Those of linear gold(I) were 11 to 38% too small, and those of square-planar gold(III) up to 1.9 mm/s off, most of all where the measured one is near zero."}, "notes": ["Spin–orbit coupling is left out, which can move the gradients at and beside Au. In our tests it moved some heavy elements' by next to nothing, and Bi's in Bi₂Se₃ by over half.", "The line was fitted to shifts from −1.47 to +2.45 mm/s, so one outside that range may be further off."], "values": {"sites": {"Au1": {"isomer_shift_mm_per_s": null, "quadrupole_splitting_mm_per_s": -2.48, "Vzz_1e21_V_per_m2": -23.0, "asymmetry": 0.32, "Vzz_axis": "along b (towards a neighbouring Cu)"}, "Au2": {"isomer_shift_mm_per_s": null, "quadrupole_splitting_mm_per_s": 1.61, "Vzz_1e21_V_per_m2": 15.0, "asymmetry": 0.19, "Vzz_axis": "at 68° to its shortest bond (to Cu)"}}}, "structure": {"cell": {"a": 6.644, "b": 10.504, "c": 6.008}, "sites": [["La", "4c", 0, 0.2231, 0.25], ["Cu", "4c", 0, 0.9189, 0.25], ["Au", "4c", 0, 0.6824, 0.25], ["Au", "8e", 0.2847, 0, 0]], "relaxed_in": "r²SCAN", "starting_structure": "a calculated one from the Alexandria database"}, "ground_state": {"method": "r²SCAN", "program": "dft", "energy_above_hull_meV_per_atom": 100, "magnetic_order": "none"}, "notes_on_the_results": {"notes": ["The parameters are for atoms at rest. Velocities are for the γ ray of 77.3 keV. The splitting has the sign of eQVzz, for the ground level's tabulated quadrupole moment Q of +547 mb (Stone, IAEA, INDC(NDS)-0833, 2021). A site's number counts its element's sites in the structure's order.", "At Au1 the isomer shift comes out as +5.41 mm/s.", "At Au2 the isomer shift comes out as +3.68 mm/s.", "By Löwdin's projections in the DFT code, Au1's d orbitals hold 9.68 electrons, and dxy + dx²−y² − (dxz + dyz)/2 − dz² is −0.02, with z along the axis of Vzz; Au2's d orbitals hold 9.72 electrons, and dxy + dx²−y² − (dxz + dyz)/2 − dz² is 0.00, with z along the axis of Vzz. These counts move charge from anions to cations, so they compare only between sites with like neighbours, and to about 0.03 electron. A positive imbalance makes Vzz more positive, but uneven p orbitals, which aren't counted, often outweigh it.", "The isomer shift is against a source in Pt, from the density at the nucleus by a straight line that is fitted to the measured shifts of 12 sites. It misses those by nearly a fifth of their range, so the shift isn't given as a value."]}, "run_times": {"this_property": ["r²SCAN single point with electric field gradients (10 atoms, 1,944 k-points): 72 s on 16 vCPUs (Intel Xeon).", "r²SCAN single point with electric field gradients on a coarser k-mesh as a check (10 atoms, 900 k-points): 2.3 min on 4 vCPUs (Intel Xeon).", "r²SCAN single point (10 atoms, 448 k-points): 71 s on 4 vCPUs (Intel Xeon).", "Together these used 33 vCPU-minutes."]}}